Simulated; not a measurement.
{"formula": "Cu2MnI4", "space_group": "P-42m", "property": "magnetic ground state among collinear orders", "method": {"name": "r²SCAN+U+rVV10 (U = 1.7 eV on Mn)", "program": "dft", "known_error": "On oxides and halides with a U in our tests, it told rightly whether a magnet has a net moment or is an antiferromagnet in 158 of 184, missed measured ordered moments by 0.3 μB on average, and gave an order to 10 of 11 that really have none. Its competing phases and elements may have used any of our builds. Put on one zero, their energies agreed within 0.13 meV per atom in nine of ten, but about one magnetic run in fifty ended in another state."}, "notes": ["The moments are spins alone, and a site's is that within a sphere whose radius is about 0.4 of its atom's shortest bond.", "The values with spin–orbit coupling rest on a further run, with no atom moved and the spins started along c. All the others leave it out.", "r²SCAN binds monovalent Cu in halides too weakly against divalent Cu and the metal, by 0.3 to 0.5 eV for each Cu atom in our tests against measurement. So it makes the real CuCl, CuBr and CuI unstable, and halides with less Cu too stable.", "In our tests on five chlorides and bromides, the gap in r²SCAN with a U was up to 1.5 eV too narrow.", "With spin–orbit coupling a gap in r²SCAN+U+rVV10 is usually too narrow, so it needn't be nearer the real one than the gap without."], "caution": "Some of these results are doubtful; see the notes after them.", "structure": {"cell": {"a": 6.044, "c": 6.019}, "sites": [["Cu", "2e", 0.5, 0, 0], ["Mn", "1b", 0.5, 0.5, 0.5], ["I", "4n", 0.2368, 0.2368, 0.2467]], "relaxed_in": "r²SCAN+U+rVV10 (U = 1.7 eV on Mn)", "starting_structure": "a calculated one from the Alexandria database"}, "values": {"magnetic_order": "antiferromagnetic", "kind_of_order_is_decided_in_this_method": true, "net_moment_μB_per_formula_unit": 0.0, "site_moments_μB": {"Mn": [4.5, -4.5]}, "with_spin_orbit": {"sizes_of_spin_moments_μB": {"Mn": 4.5}}, "without_it_on_the_same_k_points": {"sizes_of_spin_moments_μB": {"Mn": 4.5}}, "list_of_orders": [{"order": "the ground state's order (spins opposed in none of the Mn–Mn pairs at 6.02 Å and all at 6.04 Å)", "energy_meV_per_magnetic_atom": -3.5}, {"order": "spins opposed in all of the Mn–Mn pairs at 6.02 Å and none at 6.04 Å", "energy_meV_per_magnetic_atom": -2.9}, {"order": "spins opposed in all of the Mn–Mn pairs at 6.02 Å and half at 6.04 Å", "energy_meV_per_magnetic_atom": -2.1}, {"order": "spins opposed in none of the Mn–Mn pairs at 6.02 Å and half at 6.04 Å", "energy_meV_per_magnetic_atom": -2.1}, {"order": "parallel spins", "energy_meV_per_magnetic_atom": 0}]}, "ground_state": {"method": "r²SCAN+U+rVV10", "program": "dft", "energy_above_hull_meV_per_atom": 45}, "notes_on_the_results": {"notes": ["By their coarse meshes of k-points, the list's energies can be several meV off.", "Spins are parallel out to 6.02 Å, and opposed in all of the Mn–Mn pairs at 6.04 Å and in all at 8.53 Å. The spins form alternating (110) layers, 4.3 Å apart. With its spins parallel, the net moment is 5.00 μB per formula unit, which counts the spin outside the spheres too.", "This is the lowest state found from six collinear starts. The list's distances and energies, per Mn, are from rougher runs with fewer k-points, on the structure relaxed from parallel spins. With the full k-points, and relaxed only where that promised a gain, this state lies 3.1 meV per Mn below parallel spins. Relaxing this order promised next to no gain, so its structure is the one to which the parallel start relaxed. The list leaves out further states, from −0.2 up."]}}